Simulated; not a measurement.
{"formula": "Ta8VGa2", "space_group": "C2/m", "property": "relaxed structure and formation energy", "method": {"name": "r²SCAN", "program": "dft", "known_error": "On alloys and other crystals with few anions or none in our tests, it missed measured formation enthalpies by 0.05 eV per atom and volumes by 1.5% on average. Its competing phases and elements may have used any of our builds. Put on one zero, their energies agreed within 0.13 meV per atom in nine of ten, but about one magnetic run in fifty ended in another state."}, "notes": ["A learned potential took the relaxation's first steps, and DFT finished it. No distortion of lower symmetry was looked for, except any that an order of spins or orbitals brings, so the crystal may be unstable against one.", "The values with spin–orbit coupling rest on a further run, with no atom moved. All the others leave it out.", "The hull is built from a list of measured and predicted phases of these elements, in the same method. Most of those were relaxed by a learned potential and then loosely by DFT, which in a few left the potential's cell as it was.", "In our tests the cohesive energies of 22 transition metals missed by 0.4 eV per atom on average, and a compound carries its elements' errors in proportion.", "The states at the Fermi level are averaged over about 0.1 eV.", "A label such as Ta1 counts that element's sites, in the structure's order.", "The formation energy is relative to bcc Ta, bcc V and α-Ga.", "Our list of phases has no other structure of this formula, so none was compared."], "structure": {"cell": {"a": 13.326, "b": 4.644, "c": 7.175, "beta": 122.13}, "sites": [["Ta", "4i", 0.0953, 0, 0.4387], ["Ta", "4i", 0.1754, 0, 0.8938], ["Ta", "4i", 0.3635, 0, 0.8114], ["Ta", "4i", 0.4587, 0, 0.2717], ["V", "2a", 0, 0, 0], ["Ga", "4i", 0.2775, 0, 0.3422]], "relaxed_in": "r²SCAN", "before_relaxation": {"source": "a calculated one from the Alexandria database", "space_group": "C2/m", "cell": {"a": 13.4, "b": 4.668, "c": 7.213, "beta": 122.1}, "sites": [["Ta", "4i", 0.0948, 0, 0.4384], ["Ta", "4i", 0.1752, 0, 0.8931], ["Ta", "4i", 0.364, 0, 0.8118], ["Ta", "4i", 0.4588, 0, 0.2716], ["V", "2a", 0, 0, 0], ["Ga", "4i", 0.2769, 0, 0.3423]]}}, "values": {"formation_energy_eV_per_atom": -0.088, "energy_above_hull_meV_per_atom": 102, "cohesive_energy_eV_per_atom": 6.82, "band_gap_eV": 0.0, "states_at_fermi_level_per_eV_per_atom": 0.8, "unenhanced_sommerfeld_coefficient_mJ_per_K2_per_mol_of_atoms": 1.88, "density_g_per_cm3": 14.47, "volume_Å3_per_atom": 17.09, "magnetic_order": "none", "formation_energy_with_spin_orbit_eV_per_atom": -0.092, "band_gap_with_spin_orbit_eV": 0.0, "states_at_fermi_level_with_spin_orbit_per_eV_per_atom": 0.81, "dimensions_of_bonding": 3, "is_polar": false, "nearest_neighbours_Å": {"Ta–V": 2.7, "Ta–Ga": 2.72, "Ta–Ta": 2.73}, "neighbours": {"Ta1": "1 V at 2.70 Å, 10 Ta at 2.80 to 3.44 Å and 3 Ga (2 at 2.81 and 1 at 2.86 Å)", "Ta2": "3 Ga (1 at 2.75 and 2 at 3.13 Å), 10 Ta at 2.78 to 3.36 Å and 1 V at 2.82 Å", "Ta3": "9 Ta at 2.73 to 3.36 Å, 2 V at 2.81 Å and 3 Ga (2 at 2.82 and 1 at 2.92 Å)", "Ta4": "2 Ga at 2.72 and 3.11 Å, 10 Ta (7 at 2.73 to 2.85 and 3 at 3.27 to 3.44 Å) and 2 V at 3.26 Å", "V": "12 Ta (8 at 2.70 to 2.82 and 4 at 3.26 Å) and 2 Ga at 3.17 Å", "Ga": "11 Ta at 2.72 to 3.13 Å and 1 V at 3.17 Å"}, "shortest_distances_of_other_pairs_Å": {"Ga–Ga": 3.58}, "lowest_mixture_of_other_formulas": [{"formula": "Ta2Ga", "space_group": "I4/mcm", "share_of_atoms": 0.545, "formation_energy_eV_per_atom": -0.308, "structure_is_from": "OQMD"}, {"formula": "Ta", "space_group": "P-42_1m", "share_of_atoms": 0.318, "formation_energy_eV_per_atom": -0.01, "lies_below_the_elements_reference": true, "structure_is_from": "the Materials Project"}, {"formula": "TaV2", "space_group": "P6_3/mmc", "share_of_atoms": 0.136, "formation_energy_eV_per_atom": -0.136, "structure_is_by_analogy": true}], "energy_above_that_mixture_meV_per_atom": 102}, "notes_on_the_results": {"notes": ["The TaV₂ in the mixture lies 15 meV per atom below a measured form, which is in space group Fd-3m (COD 1527465).", "No lower state came from starting with parallel or opposed spins."]}, "run_times": {"relaxation_and_ground_state": ["The learned potential PET-OMat, first guess at the structure, which DFT may not use (11 atoms): 22 s on 4 vCPUs (AMD EPYC).", "r²SCAN single point, 4 runs (11 atoms): from 13 s (192 k-points, light settings) to 32 s (50 k-points, spin-polarised) on 4 vCPUs, summing to 99 s.", "r²SCAN single point, 9 runs: from 7 s (11 atoms, 192 k-points, spin-polarised, light settings) to 40 s (22 atoms, 96 k-points, spin-polarised, light settings) on 16 vCPUs, summing to 3.3 min.", "r²SCAN relaxation, 2 runs (11 atoms): 17 s (525 k-points, 5 steps) and 19 s (192 k-points, 7 steps) on 16 vCPUs.", "r²SCAN single point with band energies (11 atoms, 270 k-points, bands at 296 k-points): 14 s on 16 vCPUs (AMD EPYC).", "r²SCAN single point with density of states (11 atoms, 108 k-points, 864-point k-mesh for the density of states): 28 s on 16 vCPUs (Intel Xeon).", "r²SCAN+SOC single point with density of states (11 atoms, 108 k-points, 864-point k-mesh for the density of states): 57 s on 16 vCPUs (AMD EPYC).", "Together these used 97 vCPU-minutes."]}}